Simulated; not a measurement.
{"material": "amorphous HfAl₂O₅", "defect": "Ge in place of Al", "method": "These results are calculated by density functional theory, in the hybrid HSE06 unless a key names another functional. The film is modelled by 6 periodic cells, with no surface, which were chosen from 8 for a low energy and a wide gap. First the learned potential PET-MAD-S 1.6 quenched them from the melt at about 70 K/ps, with springs to keep hot anions from pairing. r²SCAN then aged each by keeping whichever of over 100 local disturbances lowered it, and r²SCAN+rVV10 relaxed it to zero stress. Plain r²SCAN then relaxed its atoms once more. Each site is a random Al atom of a cell. The film only relaxes about the defect, and isn't melted or annealed with it, so an impurity that was there during growth may be bonded otherwise. Our plane-wave PAW DFT code relaxed each charge at fixed volume and spin, first in r²SCAN (500 eV) from distorted starts and from the neighbouring charges' structures, and then in HSE06 (450 eV) from the best of those, at the k-point (¼, ¼, ¼), with Γ too for the band edges. Spin–orbit coupling and zero-point motion are left out. Charged cells have Kumagai and Oba's correction, and vertical levels that of Gake et al., both in our own code, with the film's dielectric constants from perturbation theory in r²SCAN, at Γ in one to three of its cells.", "known_error": "In our tests, mostly on vacancies, H and main-group guests in oxides and nitrides, a site's thermodynamic level in HSE06 moved by 0.05 eV in VASP at the same structures (root mean square), by 0.2 in a cell four times as large, and by 0.2 with 60% more starts, which moved a mean of six sites by 0.1. Most hardly moved, and a few by 1 eV or more. Those starts moved HSE06's vertical levels by 0.4 eV, and formation energies in both HSE06 and r²SCAN by 0.2, apart from two sites in Si₃N₄. Where we compared them, HSE06's gaps of such cells lay from about 1.5 eV under measured ones (SiO₂ and AlN) to about 1 over (Nb₂O₅), so whether a level near an edge is in a real film's gap isn't settled.", "check_against_measurements": "In HSE06, eleven vertical levels in amorphous oxides were 0.9 eV from measured absorption, photoemission and detrapping energies (root mean square), which misses our bar of 0.6, though an absorption also has the attraction that these leave out. The error in a change was 1.2 eV, against 2.1 for predicting none. HSE06's thermodynamic levels in two silicate glasses failed against redox potentials in melts: under 80% of pairs were in order, and changes were worse than predicting none. A melt compensates each charge and these cells don't, and the errors follow the defect's charge, by about 1 eV for each unit.", "definitions": "A level is the Fermi level at which two relaxed charges are equal in energy, whatever barrier lies between them. A vertical level keeps the atoms of its first charge, and has no attraction between electron and hole. Each method's edges are its own highest filled and lowest empty levels of the same cell with nothing added. They can be tail states, and they and the film's own traps can lie on the miscoordinated atoms that a fast quench leaves. U is the level at which a charge gains an electron less that at which it loses one. It is given only at sites where every carrier is on or beside the defect, and the spin on the Ge changes in both steps with no bond between anions made or broken, so its mean needn't be the difference of the mean levels. A carrier counts as spread if under about half of it lies in a sphere of 15 atoms' volume. So small a cell can't hold a shallow, hydrogen-like state. A state with no unpaired electron is spin-restricted. Each method has its own state of each charge, which is the lowest that it found, except that one with a spread carrier has to be 0.7 eV lower to count, and one with a carrier trapped elsewhere 0.5 eV. Charges that weren't tried can be lower, as the film itself can trap further carriers. A bond is any contact within 0.45 Å of the covalent radii's sum that no third atom bridges at over 80°. Formation energies have the Fermi level at the method's own valence edge, and exchange atoms with Ge and fcc Al. They leave out what the glass itself gained, where undoing the defect shows a gain. If the Ge held all the change, its formal valence would be the charge plus 3. An atom's spin or share is that in its Voronoi cell.", "charges_tried": ["+1", "0", "−1"], "site": "1 of 6", "place_angstrom": [7.5, 6.1, 3.25], "bonds_of_the_Al_that_was_there_in_r2scan": "O at 1.78, O at 1.82, O at 1.82, O at 1.83, O at 1.83 Å", "the_host_cells_atoms_by_number_of_bonds_in_r2scan": {"Al": {"4": 7, "5": 19, "6": 2}, "Hf": {"5": 1, "6": 4, "7": 8, "8": 1}, "O": {"2": 2, "3": 48, "4": 20}}, "structure_before_relaxing_made_from_the_r2scan_host": {"lattice_angstrom": [[10.701, 0.429, -0.087], [0.432, 10.55, 0.058], [-0.091, 0.06, 11.03]], "positions_angstrom": {"Al1": [8.18, 1.33, 3.96], "Al2": [1.84, 8.14, 5.42], "Al3": [6.03, 7.65, 1.26], "Al4": [4.05, 1.26, 1.24], "Al5": [1.04, 1.0, 4.58], "Al6": [5.02, 3.07, 10.17], "Al7": [5.67, 1.06, 7.17], "Al8": [3.54, 5.79, 11.49], "Al9": [9.41, 4.62, 0.32], "Al10": [4.93, 4.91, 3.36], "Al11": [7.87, 7.43, 9.69], "Al12": [9.04, 1.75, 6.68], "Al13": [6.92, 3.25, 7.72], "Al14": [5.75, 8.58, 8.24], "Al15": [3.57, 0.97, 8.9], "Al16": [7.53, 7.32, 6.59], "Al17": [1.52, 2.68, 6.97], "Al18": [4.56, 9.72, 5.93], "Al19": [3.55, 9.8, 3.42], "Al20": [8.38, 9.15, 2.15], "Al21": [6.75, 5.09, 10.49], "Al22": [5.56, 7.41, 4.66], "Al23": [1.27, 4.99, 5.55], "Al24": [7.17, 3.0, 2.05], "Al25": [10.53, 2.21, 2.16], "Al26": [9.54, 9.46, 4.95], "Al27": [5.02, 1.67, 4.08], "Hf28": [1.59, 10.29, 7.63], "Hf29": [3.28, 8.94, -0.15], "Hf30": [6.68, 10.73, 10.71], "Hf31": [8.6, 4.65, 5.59], "Hf32": [10.26, 10.85, 10.45], "Hf33": [10.01, 4.77, 8.39], "Hf34": [0.98, 8.99, 2.26], "Hf35": [10.34, 6.63, 2.71], "Hf36": [1.98, 3.88, 2.41], "Hf37": [4.54, 4.37, 6.23], "Hf38": [2.85, 7.07, 8.22], "Hf39": [10.35, 7.93, 7.48], "Hf40": [1.39, 2.87, 10.62], "Hf41": [0.49, 6.99, 10.68], "O42": [7.77, 4.12, 0.75], "O43": [2.21, -0.12, 9.38], "O44": [5.91, 6.91, 2.87], "O45": [2.28, 8.47, 3.8], "O46": [3.92, 5.57, 7.66], "O47": [8.78, 2.19, 2.43], "O48": [4.36, 7.45, 0.81], "O49": [1.09, 3.23, 8.57], "O50": [11.25, 6.41, 8.71], "O51": [6.91, 9.18, 9.52], "O52": [6.84, 9.27, 1.28], "O53": [7.34, 1.5, 7.35], "O54": [7.25, 6.62, 4.98], "O55": [9.96, 6.26, 0.68], "O56": [0.4, 1.39, 6.24], "O57": [4.9, 4.82, 10.82], "O58": [1.22, 8.4, 8.51], "O59": [2.63, 2.28, 1.32], "O60": [0.47, 9.01, 6.15], "O61": [5.11, 2.75, 7.21], "O62": [5.61, 2.14, 0.77], "O63": [2.95, 10.68, 4.95], "O64": [8.56, 2.8, 5.08], "O65": [6.7, 4.52, 6.45], "O66": [4.15, 0.7, 2.89], "O67": [4.6, 5.9, 4.83], "O68": [1.1, 2.42, 3.57], "O69": [1.18, 7.02, 1.69], "O70": [2.02, 4.62, 0.33], "O71": [8.42, 10.05, 3.61], "O72": [3.07, 8.68, 6.64], "O73": [6.48, 3.74, 9.33], "O74": [4.26, 8.16, 9.1], "O75": [5.04, 10.22, 7.71], "O76": [9.79, 9.53, 1.17], "O77": [8.03, 0.95, 10.65], "O78": [5.19, 0.65, 5.5], "O79": [3.66, 5.06, 2.17], "O80": [6.91, 6.78, 0.01], "O81": [4.58, 10.53, 11.15], "O82": [8.78, 3.42, 7.53], "O83": [1.17, 5.21, 3.82], "O84": [10.11, 3.74, 10.13], "O85": [3.32, 2.5, 9.88], "O86": [9.06, 6.25, 7.04], "O87": [5.36, 1.34, 9.22], "O88": [10.69, 4.52, 6.23], "O89": [0.11, 0.19, 3.27], "O90": [10.96, 1.52, 0.46], "O91": [6.58, 1.87, 3.36], "O92": [1.4, 6.61, 6.29], "O93": [8.47, 5.59, 9.7], "O94": [8.94, 0.54, 5.42], "O95": [8.76, 8.59, 6.32], "O96": [2.52, 6.86, 10.29], "O97": [2.85, 9.69, 1.76], "O98": [2.57, 1.3, 7.43], "O99": [10.47, 8.35, 3.78], "O100": [6.9, 7.16, 8.23], "O101": [4.43, 3.36, 4.22], "O102": [6.62, 4.52, 2.99], "O103": [9.51, 8.24, 9.44], "O104": [2.5, 3.84, 6.05], "O105": [8.4, 7.4, 2.43], "O106": [5.84, 8.25, 6.37], "O107": [10.1, 0.73, 8.36], "O108": [1.08, 8.97, 11.05], "O109": [10.76, 3.94, 1.51], "O110": [9.09, 5.32, 3.73], "O111": [4.79, 8.92, 4.29], "Ge112": [7.5, 6.1, 3.25]}}, "gap_in_hse06_ev": 5.98, "gap_in_r2scan_ev": 4.72, "levels": [{"charges": "+1/0", "above_valence_edge_in_hse06_ev": 4.78, "below_conduction_edge_in_hse06_ev": 1.2, "above_valence_edge_in_r2scan_ev": 3.81}, {"charges": "0/−1", "above_valence_edge_in_hse06_ev": 2.93, "below_conduction_edge_in_hse06_ev": 3.05, "above_valence_edge_in_r2scan_ev": 2.03}, {"charges": "+1/−1", "above_valence_edge_in_hse06_ev": 3.85, "below_conduction_edge_in_hse06_ev": 2.13, "above_valence_edge_in_r2scan_ev": 2.92}], "vertical_levels": [{"from_charge": "0", "to_charge": "+1", "above_valence_edge_in_hse06_ev": 2.63, "below_conduction_edge_in_hse06_ev": 3.35}, {"from_charge": "0", "to_charge": "−1", "above_valence_edge_in_hse06_ev": 5.94, "below_conduction_edge_in_hse06_ev": 0.04}, {"from_charge": "−1", "to_charge": "0", "above_valence_edge_in_hse06_ev": 1.06, "below_conduction_edge_in_hse06_ev": 4.92}], "u_by_charge_in_hse06_ev": {"0": -1.84}, "states_in_hse06": [{"charge": "+1", "unpaired_electrons": 0, "lowest_of_the_charges_tried_at_fermi_levels": "below 3.85 eV", "formation_energy_in_r2scan_ev": 2.37, "correction_included_in_hse06_ev": 0.2, "bonds_of_the_added_Ge": "O at 1.79, O at 1.81, O at 1.81, O at 1.82, O at 1.82 Å", "unpaired_electrons_tried_in_either_method": [0], "starts": {"HSE06": 1, "r²SCAN": 8}, "largest_force_ev_per_angstrom": 0.02, "relaxed_positions_of_atoms_that_moved_over_0.15_angstrom": {"Al12": [9.06, 1.57, 6.93], "O64": [8.48, 2.86, 4.89]}}, {"charge": "0", "unpaired_electrons": 1, "carriers": "on or beside the defect", "formation_energy_in_r2scan_ev": 6.19, "bonds_of_the_added_Ge": "O at 1.88, O at 1.90, O at 1.93, O at 1.96, O at 2.00 Å", "atoms_with_most_spin": [{"atom": "Ge112", "spin": 0.45}, {"atom": "O102", "spin": 0.12, "from_the_added_atom_angstrom": 1.9, "bonds": "Al at 1.75, Al at 1.87, Ge at 1.93 Å"}, {"atom": "O105", "spin": 0.11, "from_the_added_atom_angstrom": 1.9, "bonds": "Al at 1.74, Ge at 1.90, Hf at 2.06 Å"}, {"atom": "O110", "spin": 0.1, "from_the_added_atom_angstrom": 2.0, "bonds": "Ge at 1.96, Hf at 2.03, Hf at 2.08 Å"}], "other_minima": [{"uncorrected_energy_over_this_in_hse06_ev": 0.16, "unpaired_electrons": 1}], "unpaired_electrons_tried_in_either_method": [1], "starts": {"HSE06": 2, "r²SCAN": 9}, "largest_force_ev_per_angstrom": 0.015, "relaxed_positions_of_atoms_that_moved_over_0.15_angstrom": {"Al2": [1.72, 8.13, 5.33], "O99": [10.66, 8.38, 3.92], "O102": [6.56, 4.39, 3.03], "O105": [8.57, 7.6, 2.63], "O110": [9.25, 5.34, 3.82], "Ge112": [7.6, 6.02, 3.01]}}, {"charge": "−1", "unpaired_electrons": 0, "carriers": "on or beside the defect", "lowest_of_the_charges_tried_at_fermi_levels": "above 3.85 eV", "formation_energy_in_r2scan_ev": 8.22, "correction_included_in_hse06_ev": 0.05, "bonds_of_the_added_Ge": "O at 1.85, O at 1.91, O at 2.07, O at 2.17 Å", "unpaired_electrons_tried_in_either_method": [0, 2], "starts": {"HSE06": 1, "r²SCAN": 29}, "largest_force_ev_per_angstrom": 0.028, "relaxed_positions_of_atoms_that_moved_over_0.15_angstrom": {"Al1": [8.2, 1.48, 3.99], "Al2": [1.6, 8.13, 5.31], "Al5": [1.19, 1.05, 4.58], "Al10": [4.83, 4.75, 3.35], "Al12": [8.95, 1.53, 7.13], "Al15": [3.49, 0.99, 9.09], "Al20": [8.41, 9.4, 2.2], "Al22": [5.68, 7.33, 4.61], "Al23": [0.97, 5.01, 5.48], "Al24": [7.09, 2.89, 1.95], "Al26": [9.55, 9.64, 5.08], "Hf35": [10.27, 6.72, 2.9], "O44": [6.14, 6.93, 2.81], "O47": [8.74, 2.09, 2.29], "O53": [7.21, 1.45, 7.48], "O56": [0.61, 1.33, 6.24], "O60": [0.41, 9.12, 6.25], "O63": [3.12, 10.73, 4.86], "O64": [8.58, 3.11, 4.64], "O66": [4.24, 0.63, 2.79], "O69": [1.07, 7.08, 1.79], "O71": [8.52, 10.21, 3.71], "O76": [9.83, 9.79, 1.25], "O77": [8.04, 0.9, 10.49], "O83": [1.47, 5.31, 3.79], "O86": [9.07, 6.27, 7.2], "O88": [10.73, 4.36, 6.49], "O94": [8.88, 0.78, 5.56], "O99": [10.66, 8.5, 3.99], "O101": [4.32, 3.27, 4.21], "O102": [6.43, 4.38, 2.81], "O105": [8.59, 7.73, 2.57], "O110": [9.98, 5.84, 4.68], "Ge112": [7.62, 5.85, 3.02]}}]}